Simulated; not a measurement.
{"formula": "YSc2S4", "space_group": "Cmcm", "property": "plasma frequency and Fermi velocity", "method": {"name": "r²SCAN", "program": "The DFT code and BoltzTraP2 26.3.1", "known_error": "In our tests on 28 metals, its plasma frequencies missed the measured ones by 13% in the median and were mostly too high, most of all in the magnets Fe and FeSn, at 1.7 and 2.6 times the measured."}, "notes": ["BoltzTraP2 interpolated the bands from 147 irreducible k-points. The sums over the Fermi surface are at 300 K, without spin–orbit coupling. The plasma frequency is Drude's, unscreened. All electrons are taken to have one mean free path λ, which isn't calculated. Correlations that make electrons heavier are left out."], "values": {"plasma_frequency_eV": 2.29, "rms_fermi_velocity_1e5_m_per_s": 3.16, "resistivity_times_mean_free_path_1e-16_ohm_m2": 36.4, "lowest_plasma_frequency_eV": 1.47, "highest_plasma_frequency_eV": 3.37, "resistivity_times_mean_free_path_along_best_axis_1e-16_ohm_m2": 19.2, "resistivity_times_mean_free_path_along_worst_axis_1e-16_ohm_m2": 70.7}, "structure": {"cell": {"a": 3.686, "b": 12.179, "c": 12.655}, "sites": [["Y", "4c", 0, 0.1228, 0.25], ["Sc", "8f", 0, 0.3718, 0.0653], ["S", "4a", 0, 0, 0], ["S", "4c", 0, 0.458, 0.25], ["S", "8f", 0, 0.2727, 0.6178]], "relaxed_in": "r²SCAN", "starting_structure": "a calculated one from the Alexandria database"}, "ground_state": {"method": "r²SCAN", "program": "dft", "energy_above_hull_meV_per_atom": 19, "magnetic_order": "none"}, "notes_on_the_results": {"notes": ["The plasma frequency is 3.37 eV along a, 1.50 along b and 1.47 along c, with a root mean square of 2.29. On their own k-mesh, these sums have 0.41 states per eV and atom at the Fermi level.", "The resistivity times λ is 19.2 × 10⁻¹⁶ Ω m² along a, 61.8 along c and 70.7 along b, with a harmonic mean of 36.4."]}, "run_times": {"this_property": ["r²SCAN single point with band energies, 3 runs (14 atoms, 192 k-points): from 11 s (bands at 68 k-points) to 41 s (bands at 320 k-points) on 16 vCPUs (AMD EPYC), summing to 73 s.", "BoltzTraP2, band interpolation and Boltzmann transport, 2 runs (14 atoms, 4 bands): 2 s (68 irreducible k-points) and 3 s (147 irreducible k-points) on 4 vCPUs (AMD EPYC).", "Together these used 20 vCPU-minutes."]}}